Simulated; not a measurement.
{"defect": "a dangling bond on Si, backed by one Ge, one O and one Si", "passivant": "F", "place": "0.4 Å into the Si₀.₅Ge₀.₅ from interface 4, the lower (001) face of Si₀.₅Ge₀.₅ under SiO₂", "stack": "HfO₂/SiO₂ on Si₀.₅Ge₀.₅(001)", "series": ["one dangling bond's passivants (at H114, a dangling bond on Si, backed by one Ge, one O and one Si) in a stack of HfO₂/SiO₂ on Si₀.₅Ge₀.₅(001), by the passivant", "F on the dangling bonds in a stack of HfO₂/SiO₂ on Si₀.₅Ge₀.₅(001)", "F, at the dangling bond that H114 leaves in a stack of HfO₂/SiO₂ on Si(001), and in stacks of the same bonding, by the channel's share of Ge"], "model": "The clean cell has 289 atoms and is 10.9 × 10.9 Å in the plane. It repeats 16 Å of Si₀.₅Ge₀.₅, 6 Å of amorphous SiO₂, 10 Å of amorphous HfO₂ and 6 Å of amorphous SiO₂, with no vacuum. The cell is a periodic stack of 16 Å of Si₀.₅Ge₀.₅(001), at Si's r²SCAN lattice in the plane, and 10 Å of amorphous HfO₂, of about 9.5 g/cm³, with 6 Å of amorphous SiO₂ between them on each side. The alloy is ordered, and its outermost plane on each face is all Si. The channel's two faces have 24 Si–O and 4 Si–H bonds, and 2 Si–Si between their own atoms. The film has just enough oxygen to close every shell. The learned potentials NEP89 and PET-MAD melted the film and cooled it over about 160 ps, with restraints that kept the faces' chosen bonds, the layers and a small dipole, and kept it from crystallising. It was chosen from several such quenches for a clean gap and a weak field in the channel, in r²SCAN, as HfO₂/SiO₂ on Si(001), whose elements were then changed. r²SCAN made and undid 12 defects in it, to let it settle, and relaxed its atoms and its period. A real interface has many local structures, and this is only one model.", "method": "Plane-wave PAW DFT in our DFT code, with waves that fade out about a cutoff of 510 eV and end at 561, the one k-point (¼, ¼, ¼) and 0.01 eV of Gaussian smearing. The meta-GGA r²SCAN and the screened hybrid HSE06 each relaxed all the atoms, at a fixed lattice. The learned potential PET-MAD, which knows no charge, relaxed 10 starts of the bare defect and 40 with the passivant, and proposed their forms. Rough neutral single points, and then the relaxed states' orbitals, suggested which charges could be stable with the Fermi level between about -1.6 and 2.5 eV on HSE06's scale below. No charge past ±4 was tried, nor past ±2 in a cell that differs from the clean one only by an O atom or an added H. r²SCAN relaxed the likeliest forms, and any that were built by rule, with the charge +1, 0 or −1 when bare and 0 with the passivant. In each charge that the passivated one held, it also relaxed any new form among the lowest two that another learned potential found from those forms and 32 or more distortions. For the passivated defect that search had two rounds, whose starts and forms are counted together, repeats included. The second had more and other distortions, and handed up to twice as many forms to r²SCAN. HSE06 relaxed the lowest of them, and further starts. Each charge's lowest state was then solved again with a free spin and a search for lower electronic states. A charge counts only if it stays at the defect, and its periodic images are removed by this study's own solution of Komsa and Pasquarello's model for layered dielectrics. The single points are only of the charges that HSE06 holds. So small a cell can't show a shallow level. A layer's band edges are calculated apart, in the same functional on a k-mesh, and lined up by the potential at its inner atoms. They are the bulk material's, and lack a thin layer's confinement, though a monolayer's are those of the lone sheet. A crystal's have r²SCAN's shift from spin–orbit coupling, which nothing else has, and a glass's lie in the tails of its bands. No energy has vibrations or temperature.", "known_errors": "Against 10 measured activation energies of H₂'s reaction with dangling bonds and of the H's loss, with zero-point terms, HSE06 was 0.35 eV off on average (16% of their size). That missed our marks, but beat predicting no change between like cases. The others' mean misses were: HISS 0.36 eV (17%), r²SCAN 0.39 eV (18%). At the Si and Ge of a channel, its barriers counted from H₂ in the gas were on average 0.33 eV too low (21%), and its energies to free an H atom 0.48 eV too high (18%). Some of the measured barriers count from H₂ dissolved in the oxide, which could move that first error by 0.1 eV (6%) either way. Those are all in Si, SiGe, SiC or SiO₂, and no other material's, passivant's or step's energy was checked. r²SCAN's anharmonic X–H stretches were on average 2.6% from 12 measured ones, some of them on free surfaces. That failed our check, as it did no better between like cases than predicting no change. Against 10 measured levels of dangling bonds at Si and SiC under SiO₂, HSE06 was 0.58 eV off on average (28% of the gap). That failed our check, as it did no better between like cases than predicting no change. On Si its +1/0 levels were on average 0.31 eV too low (28%), and its 0/−1 levels 0.13 eV too high (12%). On SiC those of a C adatom over a second-layer C, which may not be the measured centre, were 2.01 eV too high (62%). Against 46 measured levels of main-group defects in bulk crystals, placed in the middle of such stacks' channels, HSE06 gave a value for 43, and was 0.13 eV off on average (7% of the gap). That missed our marks, but beat predicting no change between like cases. Against 24 measured levels of transition metals placed likewise, HSE06 was 0.18 eV off on average (13% of the gap). That passed our check. Against 9 measured levels in insulators, which are less surely assigned, HSE06 gave a value for 7, and was 0.54 eV off on average (8% of the insulator's calculated gap), mostly too low. That missed our marks, but beat predicting no change between like cases. Against 36 measured valence offsets at insulators, HSE06 was 0.73 eV off on average (36% of their size), mostly too low. That missed our marks, but beat predicting no change between like cases. HSE06's isotropic hyperfine couplings were a median of 22% from 9 measured ones. That missed our marks, but beat predicting no change between like cases. This stack's HSE06 barrier for holes from amorphous HfO₂ into amorphous SiO₂, as a mean over its interfaces, is 0.54 eV (53%) under the median of 2 laboratories' measurements. This stack's HSE06 barrier for electrons from Si₀.₅Ge₀.₅ into amorphous SiO₂, as a mean over its interfaces, is 0.75 eV (24%) under one laboratory's measurement. A 4×4 k-mesh moved r²SCAN's formation energies of seven defects by up to 0.03 eV (about 1%) in a stack on Si that is 12 Å wide, and a Si vacancy's by 0.18 eV (about 5%) in one of 11 Å. The search for forms had one round unless the method says two, and it can miss a lower one, above all in a glass. After one round, a harder search put some charge over 0.1 eV lower in r²SCAN in 18 of 70 random defects, by 0.55 eV on average (19% of those formation energies) and up to 1.3. After two, a third round did so in 8 of 50 others, by 0.47 eV on average (23% of those formation energies) and up to 1.0. A state with fewer than two unpaired electrons had our DFT code's light search for lower electronic states, and its standard one lowered none of 180 such states. In 139 defects, VASP's r²SCAN levels on the same structures differed by 0.02 eV on average (0.8% of the first layer's HSE06 gap). In 73 cases drawn at random, a wider search from another seed found a passivated form over 0.1 eV lower in r²SCAN for 21, by up to 3.44 eV (74% of its binding energy). In 69 cases, VASP's r²SCAN binding energy on the same structures differed by 0.03 eV on average (0.5%).", "notes": ["The stack was built round an H atom at this site, so a larger passivant may have less room than one that was there as the insulator grew.", "In each charge the search preferred forms in which the passivant stays as a cap on that atom. One with other bonds can be lower.", "The lone interstitial: In HSE06's charge +1 it brings the new bonds Si52–F290 and Si63–F290. In HSE06's charge −1 it brings the new bond Si58–F290.", "Bare: At a level outside the gap of Si₀.₅Ge₀.₅, one of the two charges would in time give its carrier to those bands. It stays at the defect here, since this thin cell's gap is wider or its own atoms hold it.", "With the passivant: No other charge was run, as no form had an orbital at the defect that could take one in that range. This cell can't show a shallow level.", "With the passivant: The defect may have further levels in its own layer's wider gap, since a charge whose orbital lies in the bands of Si₀.₅Ge₀.₅ can't be kept on it here."], "conventions": "Edges, levels and orbitals count from each functional's own valence edge of Si₀.₅Ge₀.₅, where that layer comes nearest to the bare defect, though a lone interstitial inside that layer counts from the edge at its own place. A built-in field makes that edge vary with depth, which moves any energy that changes the charge. A binding energy is what it takes to remove the passivant, and a reaction energy is negative where passivation gives energy off. An energy at an edge or at mid-gap has the Fermi level there in Si₀.₅Ge₀.₅, and each defect in its lowest held charge. Atoms keep their numbers in the clean stack, added ones follow those, and z runs across the layers. Each near atom is at its periodic image nearest the defect, so a bond may cross the cell's edge. An IAO charge is an atom's charge in our DFT code's intrinsic atomic orbitals.", "band_edges_eV": {"HSE06": {"Si₀.₅Ge₀.₅": {"valence": 0.0, "conduction": 0.74}, "amorphous HfO₂": {"valence": -3.73, "conduction": 1.82}, "amorphous SiO₂": {"valence": -4.29, "conduction": 3.18}}, "HISS": {"Si₀.₅Ge₀.₅": {"valence": 0.0, "conduction": 0.98}, "amorphous HfO₂": {"valence": -4.19, "conduction": 2.17}, "amorphous SiO₂": {"valence": -4.85, "conduction": 3.7}}, "TASK": {"Si₀.₅Ge₀.₅": {"valence": 0.0, "conduction": 0.72}, "amorphous HfO₂": {"valence": -3.48, "conduction": 1.83}, "amorphous SiO₂": {"valence": -4.07, "conduction": 4.43}}, "r²SCAN": {"Si₀.₅Ge₀.₅": {"valence": 0.0, "conduction": 0.42}, "amorphous HfO₂": {"valence": -3.21, "conduction": 1.24}, "amorphous SiO₂": {"valence": -3.66, "conduction": 2.7}}, "G₀W₀ from HSE06, in the bulk crystal, on HSE06's scale, with no like correction to the defect's levels": {"known_error": "G₀W₀'s edges aren't shown to be better than the hybrids'. It has no vertex terms or vibrations, its gap of Si is 1.41 eV, or 26% over the 1.12 measured at room temperature, and a start from r²SCAN made seven crystals' gaps 6 to 15% narrower.", "Si₀.₅Ge₀.₅": {"valence": -0.55, "conduction": 0.43}}}, "binding_energy_eV": {"against a free F atom": {"with both in charge 0": {"HSE06": 6.23, "HISS": 6.36, "r²SCAN": 6.36}, "at the valence edge": {"HSE06": 6.23, "HISS": 6.36, "r²SCAN": 6.36}, "at mid-gap": {"HSE06": 6.23, "HISS": 6.36, "r²SCAN": 6.36}, "at the conduction edge": {"HSE06": 6.0, "HISS": 6.22, "r²SCAN": 6.25}}, "against interstitial F, as found at one place 6.6 Å into the Si₀.₅Ge₀.₅": {"at the valence edge, where HSE06 gives that the charge +1": {"HSE06": 3.35, "r²SCAN": 3.46}, "at mid-gap, where HSE06 gives that the charge −1": {"HSE06": 3.65, "r²SCAN": 3.47}, "at the conduction edge, where HSE06 gives that the charge −1": {"HSE06": 3.06, "r²SCAN": 3.15}}}, "reaction_energy_at_mid-gap_eV": {"exchanging atoms with F₂ molecules": {"HSE06": -5.45, "HISS": -5.71, "r²SCAN": -5.5}, "from HF, giving off 1/2 H₂": {"HSE06": -2.55, "HISS": -2.67, "r²SCAN": -2.69}}, "effect on the gap of Si₀.₅Ge₀.₅": {"bare, it has a deep level in the gap; with the passivant, it is neutral across the gap": ["HSE06", "HISS", "r²SCAN"]}, "lowest_held_charges_as_the_Fermi_level_rises_through_that_gap": {"bare": {"HSE06": ["0", "−1"], "HISS": ["0", "−1"], "TASK": ["0", "−1"], "r²SCAN": ["0", "−1"]}, "passivated": {"HSE06": ["0"], "HISS": ["0"], "r²SCAN": ["0"]}}, "charge_transition_levels_eV": {"bare": {"+1/0": {"HSE06": -0.17, "HISS": -0.09, "TASK": -0.56, "r²SCAN": -0.39}, "0/−1": {"HSE06": 0.51, "HISS": 0.84, "TASK": 0.29, "r²SCAN": 0.31}}, "passivated": "No deep level was found."}, "agreement_of_the_functionals": {"spread_of_the_binding_energy_at_mid-gap": "0.13 eV, or 2% of HSE06's binding energy", "all_give_the_reaction_with_the_elements_one_sign": true, "all_give_one_effect_on_the_gap": true}, "bare_at_mid-gap_in_HSE06": [{"charge": "0", "net_spin_moment_mu_B": 1, "atoms": [{"atom": "Si4", "bonds_angstrom": {"O110": 1.639, "Si10": 2.334, "Ge15": 2.376}, "bond_angles_degrees": [102.1, 103.4, 112.8], "iao_charge": 0.55, "iao_charge_in_the_clean_stack": 0.72}], "largest_move_of_a_host_atom_angstrom": {"within 5 Å": 0.03, "beyond": 0.01}, "hirshfeld_spins": {"Si4": 0.58}, "hyperfine_couplings_MHz": [{"atom": "Si4", "isotope": "Si-29", "isotropic": -466.3, "principal_values": [-593.5, -404.2, -401.1]}, {"atom": "Si10", "isotope": "Si-29", "isotropic": -42.8, "principal_values": [-62.0, -34.0, -32.4]}, {"atom": "O110", "isotope": "O-17", "isotropic": -28.3, "principal_values": [-44.9, -20.4, -19.6]}, {"atom": "Ge15", "isotope": "Ge-73", "isotropic": -19.1, "principal_values": [-24.7, -16.7, -16.0]}], "localised_orbitals": [{"eV": -0.63, "spin": "up", "filling": 1.0, "share_on_the_near_atoms": 0.67, "largest_shares": {"Si4": 0.35, "Si10": 0.07, "Ge15": 0.06}}, {"eV": 1.04, "spin": "down", "filling": 0.0, "share_on_the_near_atoms": 0.66, "largest_shares": {"Si4": 0.36, "Si10": 0.07, "Ge15": 0.06}}], "included_correction_for_periodic_images_eV": 0.0}], "passivated_in_HSE06": [{"charge": "0", "net_spin_moment_mu_B": 0, "atoms": [{"atom": "F290", "bonds_angstrom": {"Si4": 1.597}, "iao_charge": -0.54}, {"atom": "Si4", "bonds_angstrom": {"F290": 1.597, "O110": 1.619, "Si10": 2.323, "Ge15": 2.365}, "bond_angles_degrees": [104.0, 104.6, 107.0, 112.1, 113.9, 114.2], "iao_charge": 1.17, "iao_charge_in_the_clean_stack": 0.72}], "new_bonds_angstrom": {"Si4–F290": 1.6}, "largest_move_of_a_host_atom_angstrom": {"within 5 Å": 0.05, "beyond": 0.01}, "included_correction_for_periodic_images_eV": 0.0, "near_atoms_angstrom": {"Si4": [-0.31, -0.29, 0.68], "F290": [0.31, 0.29, -0.68], "O110": [-1.42, -1.39, 0.26], "Si10": [-1.5, 1.28, 1.91], "Ge15": [1.28, -1.5, 1.94], "Si3": [-2.36, -2.67, 0.65], "O115": [2.76, 2.35, -0.62], "O155": [-1.96, -1.71, -2.85], "O152": [0.82, 3.13, -2.17], "Si1": [-2.73, 2.92, 0.67], "Si7": [2.9, -2.75, 0.75], "Si18": [-0.07, 2.56, 3.32], "O109": [-1.47, 3.92, 0.43], "Si185": [2.43, 2.8, -2.12], "Ge23": [2.69, -0.11, 3.35], "Ge19": [-2.79, -0.2, 3.29], "O113": [-2.51, -3.44, -0.77], "Ge20": [-0.01, -2.88, 3.43], "O199": [2.89, 1.63, -3.13]}}], "run_times": ["r²SCAN relaxation in our DFT code, 15 runs (288 to 290 atoms): 192 to 1,544 s each on 16 vCPUs (AMD EPYC, Intel Xeon).", "search of the defect's forms with the learned potential PET-MAD, 5 runs (288 to 290 atoms): 190 to 586 s each on 16 vCPUs (AMD EPYC, Intel Xeon).", "r²SCAN single point with a search for lower states in our DFT code, 5 runs (288 to 289 atoms): 332 to 680 s each on 32 vCPUs (AMD EPYC, Intel Xeon).", "r²SCAN rough single points on the proposed forms in our DFT code, 11 runs (288 to 290 atoms): 149 to 646 s each on 16 vCPUs (AMD EPYC, Intel Xeon, Intel Xeon 6975P-C).", "r²SCAN relaxation in our DFT code, 7 runs (288 to 290 atoms): 254 to 2,041 s each on 32 vCPUs (AMD EPYC, AMD EPYC 9755, Intel Xeon).", "HSE06 relaxation in our DFT code, 4 runs (288 to 289 atoms): 27 to 48 s each on one H200.", "HSE06 single point with a search for lower states in our DFT code, 4 runs (288 to 289 atoms): 78 to 83 s each on one H200.", "HISS single point with a search for lower states in our DFT code, 4 runs (288 to 289 atoms): 95 to 116 s each on one H200.", "TASK single point with a search for lower states in our DFT code, 4 runs (288 to 289 atoms): 223 to 632 s each on 32 vCPUs (AMD EPYC).", "relaxations with a learned potential, and not DFT, 8 runs (289 to 290 atoms): 5 to 14 s each on one shared H100.", "HSE06 relaxation in our DFT code (289 atoms): 1,990 s on 32 vCPUs (Intel Xeon).", "HSE06 single point with a search for lower states in our DFT code (289 atoms): 2,686 s on 60 vCPUs (AMD EPYC).", "HISS single point with a search for lower states in our DFT code (289 atoms): 104 s on one H100.", "r²SCAN relaxation in our DFT code, 17 runs (289 to 290 atoms): 17 to 42 s each on one H100.", "r²SCAN single point with a search for lower states in our DFT code, 3 runs (290 atoms): 22 to 25 s each on one H100.", "HSE06 relaxation in our DFT code, 4 runs (290 atoms): 28 to 64 s each on one H100.", "HSE06 single point with a search for lower states in our DFT code, 3 runs (290 atoms): 84 to 94 s each on one H100."]}